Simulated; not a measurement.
{"formula": "Na2BaPtH8", "space_group": "P-3m1", "property": "orbital make-up of the electronic states", "method": {"name": "r²SCAN, with Löwdin's projections of the states", "program": "our DFT code", "known_error": "In our tests on 61 crystals, our DFT code and VASP agreed within 0.05 eV on a centre and 1 point on a share nine times in ten, but another choice of orbitals often changes a share by 10 to 60% of itself, and typically moves a centre by 0.1 eV, or by 0.3 for an early metal's d and 0.7 for a metal's p."}, "notes": ["Our DFT code projects the states on free atoms' orbitals, made orthogonal by Löwdin's method, and our own script averages over energy, so counts and shares are approximate.", "A shell's centre is the mean energy of the middle 80% of its filled states, over all its element's atoms, and its marks are the means around their 10% and 90% points. Its count includes its share of the bonds, so a formally empty shell has one too.", "Energies are from the valence-band top, and states are counted down to −12 eV, or −17 for Ba 5p. A shell may have gaps between its marks, so its centre is a mean and needn't be a level. Weight in a distant band can pull a mark far out, and the centre too.", "The shares of the highest filled and the lowest empty state are means over any states that are degenerate with them. Those within 0.3 eV can differ, since a flatter band nearby can outweigh that state.", "The rest of the states lies in shells that aren't named, such as most elements' outer s, or in no orbital, as between the atoms. Most metals' empty p shells aren't projected on, so their neighbours' counts and shares take in part of that weight.", "The empty d shell of Ba is projected on for the shares, and not for the counts.", "The d shell of Ba is wide enough to take in part of the neighbours' states, so its weight in the filled states can be too high.", "These states are calculated without spin–orbit coupling, which would split Ba 5p and Pt 5d.", "The remaining notes are on the crystal's structure and ground state.", "The gap in r²SCAN is typically 20 to 30% too narrow, by our tests."], "structure": {"cell": {"a": 4.943, "c": 7.419}, "sites": [["Na", "2d", "1/3", "2/3", 0.3612], ["Ba", "1a", 0, 0, 0], ["Pt", "1b", 0, 0, 0.5], ["H", "2d", "1/3", "2/3", 0.0689], ["H", "6i", 0.1545, 0.8455, 0.6297]], "relaxed_in": "r²SCAN", "starting_structure": "a calculated one from the Alexandria database"}, "values": {"filled_shells": {"Ba 5p": {"electrons_per_atom": 6.0, "centre_eV": -12.71, "lower_mark_eV": -12.9, "upper_mark_eV": -12.6}, "Pt 5d": {"electrons_per_atom": 8.8, "centre_eV": -4.81, "lower_mark_eV": -7.2, "upper_mark_eV": -3.8}, "H 1s": {"electrons_per_atom": 1.4, "centre_eV": -3.38, "lower_mark_eV": -7.5, "upper_mark_eV": -1.0}}, "shares_within_0.3_eV_of_the_valence_band_top_percent": {"H 1s": 87, "Ba 5d": 7, "the rest": 6}, "shares_within_0.3_eV_of_the_conduction_band_bottom_percent": {"Ba 5d": 46, "H 1s": 29, "Pt 5d": 19, "the rest": 7}, "shares_of_the_highest_filled_state_percent": {"H 1s": 94, "the rest": 6}, "shares_of_the_lowest_empty_state_percent": {"Ba 5d": 48, "H 1s": 27, "Pt 5d": 19, "the rest": 6}}, "ground_state": {"method": "r²SCAN", "program": "our DFT code", "energy_above_hull_meV_per_atom": 33, "magnetic_order": "none"}, "notes_on_the_results": {"notes": ["The highest energy at which Ba 5p holds most of the states is −12.51 eV, and the next band begins 3.95 eV above that."]}, "run_times": {"this_property": ["Our DFT code, r²SCAN single point with density of states, 2 runs (12 atoms, 144 k-points, 1,352-point k-mesh for the density of states): 9 to 12 s each on 16 vCPUs (Intel Xeon).", "Of these, the runs added for the analysis of the shells (methods run: r²SCAN) used 2.4 vCPU-minutes.", "Of these, the runs added for the analysis of the band edges (methods run: r²SCAN) used 3.2 vCPU-minutes.", "A calculation may also rest on runs that weren't added for it."]}}